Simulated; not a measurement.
{"step": "SiH3F* → SiH2F* + H*", "face": "IrSi(011)", "about": "Part of a network of reactions for the thermal atomic layer deposition of IrSi on itself. The slab was cut from the crystal at rev-vdW-DF2's lattice (a = 5.556, b = 3.295, c = 6.265 Å), and is 7.4 Å thick, with its lowest 50% of atoms held and Si outermost. In rev-vdW-DF2 it had the lowest surface energy, by only 1 to 3%, of 38 endings of 9 low-index faces that aren't polar, each in its smallest cell, at chemical potentials midway between those of the film's equilibria with its two neighbouring solids. In rev-vdW-DF2's tests of this slab with Cl, CO and an adatom, a finer k-mesh than the energies' moved an energy of adsorption by up to 0.03 eV (1.6%), and more held layers by 0.07 eV (4.1%), where the percentages are of those energies' mean size.", "method": "Plane-wave PAW DFT in our DFT code. rev-vdW-DF2 made the structures and vibrations, from starts that learned potentials proposed, and r²SCAN+rVV10, optB88-vdW and RPBE are single points on those structures. optB88-vdW is close kin to rev-vdW-DF2, so their agreement shows little, and RPBE has no dispersion, so it binds large fragments too weakly. A star marks what is adsorbed. Each fragment is alone in its cell on a clean face, where a film that grows is crowded and rough. Energies are electronic, with no zero-point energy unless they say so. The slab is Ir48Si48, with its lowest 48 atoms held, in a cell of 1.57 nm² by 25 Å, with a dipole correction. Its k-mesh is 2×2 shifted for structures and 2×2 shifted for energies, which are extrapolated from a Gaussian smearing of 0.2 eV. Each energy had a search for lower electronic states. rev-vdW-DF2's also tested for a magnet, and the other methods have spin only where it found one. Wavenumbers are with the slab held still, so by the reduced mass the stretch of a bond to one of its atoms is too low, by up to about half where that atom is much the lighter. Reactants and products are each at their lowest found, and apart, from runs that aren't among those timed here. For a metal complex that any cycle doses, a whole silane, H2, O2, O3 and N2O, that is only among the forms in which it lands from the gas. Free molecules and solids were relaxed in rev-vdW-DF2 too, in cells and meshes of their own, and each method has one cutoff for them and the slab. Atoms count as bonded within 1.22 times the sum of their covalent radii plus 0.1 Å, and hollows of different stacking aren't told apart.", "search": "The learned potential PET-MAD began 18 scans and 40 guesses with the bonds half made, and refined the lowest, which it also tried at 24 other places. Another learned potential climbed from 32 copies of the lowest tops. DFT tried 3 of the lowest paths, and a lower one may exist. Moves between sites and conformers are taken to be faster than the step. One calculator jumped between all these structures, which is the likely cause of any warning on its trajectory's energy.", "known_errors": ["Against 15 barriers of small molecules on Ru, Rh, Ir and NiAl, derived from measurements (three are those of functionals that match molecular beams, one of them RPBE), the mean absolute error was 0.41 eV (46% of the mean size) in rev-vdW-DF2, 0.50 (55%) in r²SCAN+rVV10, 0.35 (39%) in optB88-vdW and 0.16 (18%) in RPBE. On average rev-vdW-DF2 put the 7 from the gas 0.56 eV (77%) too low, the 5 splittings on the surface 0.29 eV (31%) too low and the 3 recombinations 0.28 eV (22%) too high. In rev-vdW-DF2, 29 differences between them of over 0.2 eV (0.87 on average) were 58% off, and 86% had the right sign. So rev-vdW-DF2 missed our pass mark (0.2 eV and 25%, with differences under 50% off and 85% right in sign). RPBE met it. Trends between faces are barely tested. No measured case had a halogen, a precursor or a large ligand, or was on Mo or a silicide.", "A random 162 steps were searched again on PET-MAD alone, about three times as hard and from another seed. In rev-vdW-DF2 its top was over 0.1 eV lower (about 14% of a typical barrier) in 24, and that much higher in 11. Only 10 of the lower ones were converged saddles that lead to the products, and those were at most 0.5 eV lower.", "As a test of the program alone, VASP made r²SCAN+rVV10 single points on the same structures for 1099 steps of smaller fragments without spin. Its barriers differed from our DFT code's by a mean 0.004 eV (0.6% of their mean size), and by at most 0.03."], "outcome": "The top is a saddle that was converged on DFT's forces, with a negative curvature along its mode. DFT relaxations from its two sides gave the structures before and after it. Those could stop at 0.05 eV/Å, so either may be a shelf and no true minimum. It's the highest point of a path of several stages, not all of which DFT followed. The saddle's mode hardly changes the reacting Si–H distance, so it's mainly another motion, such as a turn, a slide or an approach to the slab.", "top_above_the_reactants_eV": {"rev-vdW-DF2": 0.0, "r²SCAN+rVV10": 0.01, "optB88-vdW": -0.01, "RPBE": 0.02, "range": "0.03 eV, of values near zero (0.02 eV without RPBE)"}, "top_above_the_free_molecule_eV": {"rev-vdW-DF2": -0.29, "r²SCAN+rVV10": -0.36, "optB88-vdW": -0.31, "RPBE": 0.17, "range": "0.53 eV, 188% of their mean size (0.07 eV without RPBE)", "signs": "differ, but only by RPBE's"}, "reaction_energy_eV": {"rev-vdW-DF2": -1.63, "r²SCAN+rVV10": -2.0, "optB88-vdW": -1.4, "RPBE": -1.41, "range": "0.60 eV, 37% of their mean size (0.60 eV without RPBE)", "signs": "agree"}, "rates": {"about": "By transition-state theory, at kT/h over the highest in free energy of the top and the two sides, with no tunnelling, diffusion or count of equivalent paths. Where two fragments meet, a constant is per site, and is to be multiplied by both coverages. The adsorbate's atoms vibrate harmonically on a rigid slab, with imaginary modes and those under 50 cm⁻¹ raised to that, which understates the entropy of what is loosely bound.", "°C": [200, 300, 400], "forward": {"rev-vdW-DF2_zero_point_change_to_the_top_eV": -0.01, "rev-vdW-DF2_prefactor_over_the_top_at_300_°C_per_s": "1.0e+12", "log10_rate_constant_per_s": {"rev-vdW-DF2": [12.1, 12.1, 12.1], "r²SCAN+rVV10": [11.9, 12.0, 12.0], "optB88-vdW": [12.1, 12.1, 12.1], "RPBE": [11.9, 11.9, 11.9], "range": [0.2, 0.2, 0.2], "range_without_RPBE": [0.2, 0.1, 0.1]}}, "backward": {"rev-vdW-DF2_zero_point_change_to_the_top_eV": 0.03, "rev-vdW-DF2_prefactor_over_the_top_at_300_°C_per_s": "4.9e+13", "log10_rate_constant_per_s": {"rev-vdW-DF2": [-3.9, -0.8, 1.3], "r²SCAN+rVV10": [-8.0, -4.2, -1.5], "optB88-vdW": [-1.4, 1.2, 3.1], "RPBE": [-1.9, 0.9, 2.8], "range": [6.6, 5.4, 4.6], "range_without_RPBE": [6.6, 5.4, 4.6]}}, "from_the_gas": {"about": "Of an ideal gas that is trapped at every collision, and then either leaves or takes this step, on 15 sites a nm².", "collisions_per_site_and_s_at_10_Pa": [11000.0, 10000.0, 9600.0], "log10_chance_per_collision": {"rev-vdW-DF2": [-0.4, -0.6, -0.8], "r²SCAN+rVV10": [-0.1, -0.3, -0.5], "optB88-vdW": [-0.3, -0.5, -0.7], "RPBE": [-5.1, -4.6, -4.2], "range": [5.0, 4.3, 3.7], "range_without_RPBE": [0.3, 0.3, 0.3]}}}, "in_rev-vdW-DF2": {"apart": {"SiH3F*": "no bond to the slab", "SiH2F*": "Si to 2 Ir; H to 1 Ir", "H*": "H to 1 Ir"}, "along_the_path": {"before": {"eV_against_the_top_on_the_structures_mesh": -0.01, "parting_Si2–H3_Å": 1.53, "bonded": "no bond to the slab"}, "top": {"eV_against_the_top_on_the_structures_mesh": 0.0, "parting_Si2–H3_Å": 1.53, "bonded": "H to 1 Ir"}, "after": {"eV_against_the_top_on_the_structures_mesh": -0.59, "parting_Si2–H3_Å": 2.02, "bonded": "Si to 1 Ir and 1 Si; H to 1 Ir; H to 1 Si"}}, "at_the_top": {"bonds_to_the_slab_Å": {"H3–Ir(s)": [1.95]}, "own_bonds_Å": {"F1–Si2": 1.61, "Si2–H3": 1.53, "Si2–H4": 1.49, "Si2–H5": 1.49}, "bader_charge_e": 0.02, "bader_charges_e": {"F1": -0.86, "Si2": 2.78, "H3": -0.6, "H4": -0.65, "H5": -0.66}, "work_function_eV": {"clean": 4.95, "with_it": 4.82}, "d_band_centre_of_the_bonded_atoms_when_clean_eV": -2.14, "largest_move_of_a_slab_atom_Å": 0.12, "wavenumbers_cm-1": "24i 28 61 74 109 259 675 715 822 856 870 925 1867 2170 2192", "structure_Å": "F1 0.00 0.00 3.17; Si2 1.55 -0.04 2.74; H3 1.60 0.43 1.28; H4 2.31 0.93 3.57; H5 2.06 -1.43 2.89; Ir(s) 2.41 0.22 -0.49"}}, "notes": ["SiH3F* is taken as it lands from the gas, with no full bond from its Si to the slab. A form with one may be much lower, and may be the one in which it lands on another face.", "In RPBE the reactant lies above the free molecule at this structure, so that method's rates here mean little."], "doubts": ["Some of these results are doubtful; see the notes after them."], "notes_on_the_results": {"doubts": ["On PET-MAD the molecule broke as it landed in 5 of 40 tries, so it probably also has a faster way to split than this one."]}, "run_times": ["a search for a fragment's poses with the learned potential PET-MAD (101 atoms): 232 s on 16 vCPUs (Intel Xeon).", "a search for a step's saddles with the learned potential PET-MAD (101 atoms): 1,162 s on 16 vCPUs (AMD EPYC).", "rev-vdW-DF2 search for a saddle and its ends in our DFT code, with the learned potential PET-MAD choosing the steps, 2 runs (101 atoms): 462 to 8,768 s each on 16 vCPUs (AMD EPYC, Intel Xeon).", "rev-vdW-DF2 relaxation of a slab in our DFT code (96 atoms): 55 s on 16 vCPUs (AMD EPYC).", "rev-vdW-DF2 single point on a slab in our DFT code, with a search for lower electronic states, 3 runs (96 to 101 atoms): 29 to 266 s each on 16 vCPUs (AMD EPYC).", "r²SCAN+rVV10 single point on a slab in our DFT code, with a search for lower electronic states, 2 runs (96 to 101 atoms): 116 to 172 s each on 16 vCPUs (AMD EPYC).", "optB88-vdW single point on a slab in our DFT code, with a search for lower electronic states, 2 runs (96 to 101 atoms): 31 to 36 s each on 16 vCPUs (AMD EPYC).", "RPBE single point on a slab in our DFT code, with a search for lower electronic states, 2 runs (96 to 101 atoms): 21 to 38 s each on 16 vCPUs (AMD EPYC).", "searches for saddles and their ends with a learned potential, and not DFT (101 atoms): 26 s on one shared H100.", "rev-vdW-DF2 force constants of an adsorbate by finite differences in our DFT code (101 atoms): 977 s on 16 vCPUs (Intel Xeon)."]}